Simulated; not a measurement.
{"formula": "K2Am2Ti3O10", "space_group": "Fmm2", "property": "band gap", "method": {"name": "HSE06, without phonons or spin–orbit coupling", "program": "our DFT code", "known_error": "We have no test on such magnets, and in our tests on four magnetic dioxides of actinides HSE06 missed the measured gap by 0.3 eV on average."}, "notes": ["The least direct gap is taken within one spin.", "With americium this gap may depend on the code: in our one test, of its diiodide, VASP's was 0.4 eV narrower than our DFT code's.", "HSE06's band edges were sought on its k-mesh, at points where the ground state's bands lie at or near their edges, and where its own levels pointed to a narrower gap. So a place that symmetry doesn't fix is usually taken from those bands, and is only rough.", "HSE06 with spin–orbit coupling isn't set up here for magnets.", "Spin–orbit coupling, which is left out, splits a partly filled f shell, and may change this gap markedly.", "Coordinates of k are in the reciprocal axes of the conventional cell.", "The remaining notes are on the crystal's structure and ground state.", "Nearly all the compounds of Am from which the hull is built are copies of like elements' compounds, so a missing competing phase is likelier than usual.", "A partly filled 5f shell has several states in r²SCAN, and a calculation can end in one that is up to 0.1 eV per atom above the lowest, with another gap and another ranking of the magnetic orders. In our tests against measurement, r²SCAN bound trivalent americium too weakly, by about 0.8 eV for each Am atom, and tetravalent by 0.4. So it can make americium divalent where it really isn't.", "The ground state's moments on americium are the spins alone, without the orbital moments that spin–orbit coupling brings. In trivalent americium, the usual kind, the orbital moment cancels the spin, so americium may really have no moment.", "r²SCAN puts the filled 5f levels of americium too high and the empty ones too low, so the real gap may be much wider than r²SCAN's, as it was by 1.5 to 2 eV in our tests of three dioxides.", "The ground state's two gaps alone don't show whether spin–orbit coupling has inverted the bands.", "r²SCAN can choose the wrong magnetic order, or give one to a crystal that really has none."], "caution": "The crystal's structure or ground state is in some doubt; see the notes after the results.", "structure": {"cell": {"a": 5.467, "b": 29.401, "c": 5.482}, "sites": [["K", "8c", 0, 0.2077, 0], ["Am", "8c", 0, 0.0717, 0.012], ["Ti", "4a", 0, 0, 0.4914], ["Ti", "8c", 0, 0.1391, 0.503], ["O", "8c", 0, 0.0645, 0.4816], ["O", "8c", 0, 0.1986, 0.4991], ["O", "8d", 0.2364, 0, 0.2127], ["O", "16e", 0.2464, 0.1256, 0.7536]], "relaxed_in": "r²SCAN", "starting_structure": "a guess, made by putting other elements into another crystal's structure, with its cell estimated from like compounds, by learned potentials and a fit to DFT's volumes"}, "values": {"band_gap_eV": 2.6, "gap_type": "indirect", "valence_top_at": "zone-boundary point k = (0, 0, 1)", "conduction_bottom_at": "near k = (0.09, 1, 0)", "least_direct_gap_eV": 2.77, "least_direct_gap_at": "near k = (0.09, 0, 0)", "band_gap_with_spin_orbit_eV": null}, "ground_state": {"method": "r²SCAN", "program": "our DFT code", "energy_above_hull_meV_per_atom": 13, "band_gap_eV": 0.26, "band_gap_with_spin_orbit_eV": 0.16, "magnetic_order": "ferromagnetic", "kind_of_order_is_decided_in_this_method": false}, "notes_on_the_results": {"notes": ["Both edges belong to the majority spin.", "The remaining notes are on the crystal's structure and ground state.", "The magnetic order is undecided, since the lowest states are too close to rank with confidence."]}, "run_times": {"this_property": ["Our DFT code, HSE06 single point with band energies, 2 runs (17 atoms, 35 k-points, bands at 11 k-points, spin-polarised): 8.0 to 9.5 min each on 16 vCPUs (Intel Xeon).", "Our DFT code, PBEsol+U single point, 2 runs (17 atoms, 15 k-points, spin-polarised): 29 to 32 s each on 4 vCPUs (Intel Xeon).", "Our DFT code, PBEsol+U search for the lowest filling of the orbitals (17 atoms, 15 k-points, spin-polarised, light settings): 66 s on 4 vCPUs (Intel Xeon).", "Together these used 4.8 vCPU-hours."]}}